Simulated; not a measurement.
{"formula": "CaMnGeO4", "space_group": "Pnma", "property": "refractive index and optical absorption", "method": {"name": "r²SCAN+U by independent particles, moved to HSE06's gap, without excitons, local fields, phonons or spin–orbit coupling", "program": "dft", "known_error": "We have no test on magnets, and in our tests on 54 other crystals with direct gaps over 1.2 eV, it missed the refractive index measured below the gap by 3% on average."}, "notes": ["In a magnet one shift for all transitions is crude, and those within an ion's own shell, which colour many such crystals, are missing.", "The onsets share the error of HSE06's gap. In our tests on eight chalcogenides of divalent manganese, HSE06 missed the measured gap by 0.3 eV on average, and was about 1 eV too narrow in the one oxide.", "The remaining notes are on the crystal's structure and ground state.", "In our tests on oxides of divalent Mn or Ni, the gap in r²SCAN with a U was mostly too narrow, by up to 1.8 eV.", "r²SCAN+U can choose the wrong magnetic order, or give one to a crystal that really has none."], "caution": "The crystal's structure or ground state is in some doubt; see the notes after the results.", "structure": {"cell": {"a": 11.311, "b": 6.534, "c": 5.103}, "sites": [["Ca", "4c", 0.2238, 0.25, 0.4885], ["Mn", "4a", 0, 0, 0], ["Ge", "4c", 0.4131, 0.25, 0.9248], ["O", "4c", 0.053, 0.25, 0.7372], ["O", "4c", 0.4148, 0.25, 0.2662], ["O", "8d", 0.1545, 0.5368, 0.2729]], "relaxed_in": "r²SCAN+U (U = 1.7 eV on Mn)", "starting_structure": "a calculated one from the Materials Project"}, "values": {"refractive_index_at_long_wavelengths": 1.78, "electronic_permittivity": 3.16, "refractive_index_at_589_nm": 1.8, "refractive_index_at_589_nm_by_polarisation": {"along a": 1.77, "along b": 1.8, "along c": 1.84}, "birefringence_at_long_wavelengths": 0.058, "birefringence_at_589_nm": 0.063, "abbe_number": 39, "onset_of_direct_absorption_at_1_per_μm_eV": 4.27, "onset_above_band_gap_eV": 0.82, "onset_of_direct_absorption_at_10_per_μm_eV": 5.6, "direct_absorption_at_589_nm_per_μm": 0, "efficiency_of_an_ideal_solar_cell_0.5_μm_thick_by_direct_absorption_percent": 0.2}, "ground_state": {"method": "r²SCAN+U", "program": "dft", "energy_above_hull_meV_per_atom": 0, "magnetic_order": "antiferromagnetic"}, "notes_on_the_results": {"notes": ["Every transition is moved up by 0.99 eV, which makes the least direct gap 3.46 eV, as in HSE06. That is also its band gap, to within 0.02 eV.", "The transition across r²SCAN+U's least direct gap, at Γ, is forbidden or nearly so: its Kane energy 2|p|²/m is under 0.01 eV. The first transition at that point whose mean Kane energy is 1 eV or more lies 1.82 eV higher.", "Direct absorption that is under 1 per μm, but can still matter in a thick piece, begins at the least direct gap of 3.46 eV.", "Some polarisation reaches 1 per μm at 4.13 eV, and at 4.49 eV all of them do, a spread of 0.35 eV. By axis, it is first reached at 4.49 eV along a, 4.28 eV along b and 4.13 eV along c.", "Up to 10 eV, the mean ε₂, smoothed by 0.1 eV, has a peak of 3.1 at 8.2 eV.", "The remaining notes are on the crystal's structure and ground state.", "In rougher runs, whose k-points may differ, another magnetic order lies only 1.8 meV per Mn above the one that is given, and has a gap in r²SCAN+U that is about 0.3 eV narrower."]}, "run_times": {"this_property": ["HSE06 single point with band energies (28 atoms, 16 k-points, bands at 5 k-points, spin-polarised): 86 s on 16 vCPUs (AMD EPYC).", "r²SCAN+U single point with independent-particle optics (28 atoms, 108 k-points, 248 bands, k·p interpolation between the k-points, spin-polarised): 2.3 min on 16 vCPUs (AMD EPYC).", "r²SCAN+U single point with independent-particle optics (28 atoms, 108 k-points, 1 k-point for the optics, 80 empty bands, spin-polarised): 12 s on one H100 GPU.", "Together these used 59 vCPU-minutes and 12 s of an H100."]}}